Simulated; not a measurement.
{"formula": "Rb2LiCaBr5", "space_group": "Cmc2_1", "property": "Bader charges", "method": {"name": "r²SCAN+rVV10, with Bader's analysis of the density", "program": "our DFT code", "known_error": "In our tests on over 100 crystals, our DFT code's and VASP's mean charges of an element differed by 0.01 e in the median, and by about 0.3 e at most, in perchlorates, where our DFT code's match a calculation with all the electrons."}, "notes": ["A Bader charge is not an oxidation state: in a salt it's usually smaller, and in an alloy it also counts how the atoms share the space.", "Our own script averages the atoms' charges, and gives any maximum of the density on a bond between two like atoms of a non-metal or metalloid to those atoms.", "The remaining notes are on the crystal's structure and ground state.", "The gap of a halide in r²SCAN+rVV10 is typically 25 to 35% too narrow, by our tests."], "structure": {"cell": {"a": 4.388, "b": 19.257, "c": 13.742}, "sites": [["Rb", "4a", 0, 0.108, 0], ["Rb", "4a", 0, 0.1282, 0.3687], ["Li", "4a", 0, 0.4468, 0.2434], ["Ca", "4a", 0, 0.2048, 0.6657], ["Br", "4a", 0, 0.055, 0.6501], ["Br", "4a", 0, 0.2883, 0.0258], ["Br", "4a", 0, 0.3117, 0.3071], ["Br", "4a", 0, 0.3509, 0.6813], ["Br", "4a", 0, 0.5017, 0.4023]], "relaxed_in": "r²SCAN+rVV10", "starting_structure": "a calculated one from the Alexandria database"}, "values": {"mean_charges_e": {"Rb": 0.84, "Li": 0.9, "Ca": 1.56, "Br": -0.83}, "mean_basin_volumes_Å3": {"Rb": 28.1, "Li": 4.0, "Ca": 13.9, "Br": 43.3}}, "ground_state": {"method": "r²SCAN+rVV10", "program": "our DFT code", "energy_above_hull_meV_per_atom": 9, "magnetic_order": "none"}, "run_times": {"this_property": ["Our DFT code, r²SCAN+rVV10 single point with Bader charges (18 atoms, 80 k-points): 16 s on 16 vCPUs (AMD EPYC)."]}}